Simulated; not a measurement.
{"formula": "RbPdIO6", "space_group": "P312", "property": "electric field gradients and quadrupole couplings", "method": {"name": "r²SCAN", "program": "dft", "known_error": "In our tests on 74 crystals, 83 quadrupole couplings of various elements lay typically 10% from the measured ones, and within 25% four times in five, though small ones can be far off."}, "notes": ["The gradients are for atoms at rest. Vzz is the tensor's principal value of largest size. A coupling is the size of eQVzz/h, for the isotope's tabulated quadrupole moment Q (Stone, IAEA, INDC(NDS)-0833, 2021).", "Spin–orbit coupling is left out, which can move the gradients at and beside I. In our tests it moved some heavy elements' by next to nothing, and Bi's in Bi₂Se₃ by over half.", "The remaining notes are on the crystal's structure and ground state.", "In our tests on compounds of Rh, Ir, Pd, Pt or Au with oxygen or a halogen, the gap in r²SCAN was typically 30 to 50% narrower than HSE06's, which may itself be too wide."], "structure": {"cell": {"a": 5.154, "c": 6.42}, "sites": [["Rb", "1a", 0, 0, 0], ["Pd", "1d", "1/3", "2/3", 0.5], ["I", "1f", "2/3", "1/3", 0.5], ["O", "6l", 0.3787, 0.0153, 0.6673]], "relaxed_in": "r²SCAN", "starting_structure": "a calculated one from the Open Quantum Materials Database"}, "values": {"sites": {"Rb": {"Vzz_1e21_V_per_m2": -7.83, "asymmetry": 0.0, "isotope": "87Rb", "quadrupole_coupling_size_MHz": 25.3, "highest_NQR_line_MHz": 12.6}, "Pd": {"Vzz_1e21_V_per_m2": null}, "I": {"Vzz_1e21_V_per_m2": 5.66, "asymmetry": 0.0, "Vzz_axis": "along c", "isotope": "127I", "quadrupole_coupling_size_MHz": 94.1, "highest_NQR_line_MHz": 28.2}, "O": {"Vzz_1e21_V_per_m2": -14.6, "asymmetry": 0.69, "isotope": "17O", "quadrupole_coupling_size_MHz": 9.07, "highest_NQR_line_MHz": 2.53}}}, "ground_state": {"method": "r²SCAN", "program": "dft", "energy_above_hull_meV_per_atom": 0, "magnetic_order": "none"}, "notes_on_the_results": {"notes": ["In 10²¹ V/m², Vzz comes out as +1.46 (asymmetry 0.00) at Pd. That isn't given as a value, since it's what is left of large parts that cancel, on which our codes have disagreed.", "By Löwdin's projections, I's p orbital along the axis of Vzz holds 0.81 electrons, and the two across it 0.84 each on average. These counts move charge from anions to cations, so they compare only between sites with like neighbours, and to about 0.03 electron. In our tests an imbalance of under 0.2 electron followed the gradient poorly."]}, "run_times": {"this_property": ["r²SCAN single point with electric field gradients (9 atoms, 294 k-points): 15 s on 4 vCPUs (Intel Xeon).", "r²SCAN single point (9 atoms, 294 k-points): 18 s on 4 vCPUs (Intel Xeon).", "Together these used 2.2 vCPU-minutes."]}}